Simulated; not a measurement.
{"material": "amorphous SiO₂/largely crystalline HfO₂ with an oxide layer of 75% Al and 25% Ag", "family": "dipole layers between amorphous silica and largely crystalline hafnia", "design": {"dopant": "Al", "codopant": "Ag", "share": 25}, "added_cations_1e14_per_cm2": {"Ag": 1.81, "Al": 5.44}, "method": "Learned potentials made this structure. NEP89 quenched the two films, and PET-MAD relaxed them, and then, with every mass set to 25 u, melted the middle of the stack at 5000 K, held it at 3200 K for 4.5 ps, cooled it to 1400 K in 9 ps and then to 100 K, and relaxed it. r²SCAN at 500 eV (PAW, Γ point, dipole correction) then relaxed it for up to 12 steps, towards 0.12 eV/Å. Atoms tagged 0 stayed where the potentials put them, and those tagged 2 moved as one body. The undoped stacks' and crystalline oxides' values were calculated beforehand in the DFT code, with the same PAW files. A threshold shift is the vacuum step of a blank, which is the same stack with a layer of HfO₂, less this stack's.", "check_against_measurements": "This method missed its check: for six elements, differences between mean shifts were 0.32 V off, where 0.25 was allowed and predicting no change gives 0.44. That supports a large change's direction, and not its size. The other quantities are unchecked. No measured shift was compared for Ag. Measured with Al alone, in other stacks: +40 mV for each 10¹⁴/cm² (Suarez-Segovia et al., IEEE Electron Device Letters), and +0.12 V for 0.56 nm of its oxide (Zheng et al., IEEE Transactions on Electron Devices, 2022).", "limits": "There is no silicon channel, gate metal or fixed charge, and the layer was put at the interface by hand. The potentials have no explicit long-range electrostatics. PET-MAD's energies favour large dipoles more than r²SCAN's do, so it probably exaggerates differences between layers. The slab's free faces can set its gap. The melt's height is fixed by an assumed volume for each oxide, which the added thickness mostly repeats.", "note": "This is one small glass. Its step scatters from glass to glass by 0.6 to 1.2 V, depending on the layer, so only the mean of many is a prediction. A state's shares are as the DFT code divides it among the atoms, and another division would give other shares.", "zero_of_the_shifts": "The blank only adds HfO₂ to HfO₂, which should shift nothing, yet its vacuum step lies 0.26 ± 0.05 V from that of the stack with no layer, for an unknown cause. So the zero of these shifts is unsure by about that much, and those from the blank were mostly more negative than the measured ones.", "threshold_shift_of_all_cells_V": {"mean": -0.353, "standard_error": 0.078, "cells": 125, "mean_from_the_stack_with_no_layer": -0.095}, "r2SCAN": {"vacuum_step_hafnia_less_silica_eV": -1.617, "slab_gap_eV": 3.496, "highest_filled_state_shares": {"Si": 0.02, "O": 0.31, "Hf": 0.0, "Al": 0.0, "Ag": 0.66}, "lowest_empty_state_shares": {"Si": 0.0, "O": 0.4, "Hf": 0.58, "Al": 0.0, "Ag": 0.01}, "threshold_shift_V": -0.525, "largest_force_left_eV_per_angstrom": 0.116, "dopants": {"Ag": {"effective_coordination_number": 2.09, "oxygen_bond_angstrom": 2.208, "share_of_its_oxygens_on_Si": 1.0, "share_of_its_oxygens_on_Hf": 0.0}, "Al": {"effective_coordination_number": 4.27, "oxygen_bond_angstrom": 1.817, "share_of_its_oxygens_on_Si": 0.36, "share_of_its_oxygens_on_Hf": 0.64}}, "Si_O_Si_bridges": 41, "oxygens_on_one_Si": 14, "O_O_bonds": 0}, "structure_from_the_learned_potentials": {"cell_angstrom": [10.5, 10.5, 29.0], "elements": "Si Si O O O Si O Si Si O O Si O O Si O O O O O O Si O O Si Si Si Si O O O Si O O O O Si O Si O O O O O Si O O O Si O O Si O Si O O Si O O O Si O Si O O O O O Si O Si O Hf O Hf O O O O O O O O O Hf Hf Hf Hf O O O O O O O Hf Hf Hf O O O O O Hf Hf O O O O Hf O Hf O O O Hf O Hf Hf O Hf O O Hf O O O O Hf Hf Hf O Hf O O O O O Hf O Hf O O O Al O O O O Ag Al Al O Al O Al O Ag Al O O O", "tags": "110100111011100001001011010000100110001000000011011111000101111100111011111111111121212121222112112221222221222212122122121212212121112121111222111111111111111111", "positions_angstrom": [[7.74, 6.71, 12.442], [5.653, 7.497, 9.727], [6.332, 1.3, 5.441], [3.501, 0.844, 15.242], [5.314, 8.679, 8.648], [4.929, 1.329, 6.295], [4.465, 1.724, 12.156], [8.534, 4.686, 10.616], [9.191, 0.618, 12.21], [9.841, 3.925, 7.168], [4.176, 3.458, 14.204], [7.943, 3.161, 13.112], [1.021, 3.638, 11.677], [1.359, 10.039, 5.688], [8.41, 9.022, 7.635], [3.289, 8.158, 5.868], [5.456, 6.79, 6.664], [9.966, 5.46, 10.497], [3.045, 9.826, 7.881], [9.927, 9.384, 7.206], [4.447, 6.553, 10.264], [8.284, 3.799, 7.63], [2.336, 1.659, 10.528], [9.827, 9.946, 13.114], [10.483, 0.13, 6.333], [0.988, 3.441, 15.807], [7.74, 1.018, 6.215], [6.879, 6.454, 7.359], [4.402, 2.863, 6.375], [0.426, 1.409, 7.203], [10.307, 1.3, 11.257], [3.821, 6.833, 6.647], [3.861, 0.31, 5.604], [8.846, 5.927, 13.316], [6.496, 7.066, 13.43], [8.003, 7.577, 7.03], [0.567, 2.962, 7.594], [3.082, 6.84, 8.125], [0.902, 2.361, 10.679], [7.867, 2.301, 7.202], [8.279, 9.181, 9.227], [9.19, 0.723, 5.462], [6.716, 6.516, 8.978], [3.444, 5.372, 6.02], [4.472, 10.071, 8.654], [1.948, 3.514, 7.02], [8.177, 3.54, 14.688], [4.149, 10.404, 10.238], [2.856, 9.693, 6.25], [1.271, 6.182, 12.43], [6.392, 3.38, 12.704], [3.379, 5.779, 9.296], [6.309, 8.378, 10.905], [6.0, 6.872, 15.01], [8.104, 3.951, 9.222], [0.556, 2.949, 9.212], [3.469, 4.04, 6.97], [2.482, 3.946, 16.258], [7.447, 10.14, 6.997], [9.486, 7.889, 15.221], [5.177, 2.504, 13.385], [2.502, 0.086, 12.598], [0.925, 5.202, 11.216], [8.764, 3.597, 11.792], [3.98, 4.497, 8.475], [5.157, 0.792, 7.828], [2.052, 5.405, 10.06], [8.461, 1.602, 13.267], [3.382, 0.788, 11.408], [7.414, 4.981, 6.934], [7.802, 9.022, 10.764], [7.972, 0.008, 11.331], [7.686, 6.802, 19.356], [0.084, 4.706, 15.505], [7.735, 1.143, 19.454], [8.564, 7.965, 11.745], [9.616, 2.655, 19.816], [9.138, 0.459, 15.794], [5.772, 8.306, 15.706], [7.538, 8.08, 17.902], [5.927, 7.893, 19.924], [7.988, 2.444, 17.783], [2.486, 9.546, 23.55], [6.046, 2.641, 19.778], [2.484, 2.862, 22.025], [4.367, 6.525, 19.4], [5.983, 8.11, 22.03], [0.635, 1.045, 19.505], [4.234, 6.707, 21.544], [6.082, 5.442, 19.525], [9.485, 9.542, 23.555], [7.734, 9.229, 21.738], [2.483, 1.486, 23.497], [2.447, 10.474, 19.785], [5.87, 3.28, 16.348], [4.236, 0.196, 23.122], [7.451, 1.802, 15.685], [9.06, 5.999, 15.22], [2.484, 6.736, 23.5], [0.734, 9.229, 21.735], [0.737, 6.708, 21.544], [9.393, 0.088, 19.509], [0.734, 3.979, 21.732], [5.984, 2.862, 22.025], [7.735, 0.195, 23.123], [2.482, 4.294, 23.551], [7.732, 6.709, 21.544], [0.556, 4.71, 18.507], [4.233, 1.458, 21.541], [7.735, 5.446, 23.124], [0.737, 1.457, 21.539], [9.484, 2.861, 22.024], [8.268, 4.949, 18.329], [5.986, 4.29, 23.554], [0.991, 10.069, 15.151], [4.234, 5.446, 23.126], [7.736, 1.457, 21.54], [5.859, 9.036, 17.555], [0.735, 5.445, 23.123], [9.485, 6.732, 23.498], [2.612, 3.902, 18.356], [4.235, 3.98, 21.737], [1.095, 7.643, 17.78], [9.484, 8.111, 22.029], [2.483, 7.874, 19.923], [4.237, 9.232, 21.734], [9.484, 1.481, 23.493], [9.547, 7.388, 19.882], [2.485, 8.112, 22.028], [4.2, 1.027, 19.461], [0.735, 0.196, 23.121], [6.055, 0.06, 19.364], [2.417, 9.049, 18.228], [4.404, 4.849, 17.743], [5.984, 9.54, 23.559], [6.012, 1.501, 14.371], [9.485, 4.292, 23.552], [1.066, 0.175, 17.71], [6.372, 3.929, 18.22], [7.167, 6.04, 15.799], [0.848, 6.552, 19.379], [5.985, 1.48, 23.492], [7.735, 3.98, 21.735], [5.982, 6.731, 23.5], [4.402, 4.285, 15.775], [1.047, 2.065, 14.915], [4.032, 10.278, 17.73], [4.149, 7.823, 17.902], [4.659, 5.928, 15.083], [0.608, 8.21, 12.508], [9.822, 9.525, 14.83], [0.336, 0.893, 16.261], [3.986, 2.246, 17.872], [4.537, 1.089, 16.534], [6.242, 0.477, 16.738], [2.163, 0.576, 14.259], [2.348, 2.547, 19.832], [3.062, 5.938, 13.555], [9.562, 3.666, 18.326], [0.231, 2.625, 17.149], [7.394, 5.689, 11.222], [2.683, 5.389, 19.648]]}, "structure_after_r2SCAN": {"cell_angstrom": [10.5, 10.5, 29.0], "elements": "Si Si O O O Si O Si Si O O Si O O Si O O O O O O Si O O Si Si Si Si O O O Si O O O O Si O Si O O O O O Si O O O Si O O Si O Si O O Si O O O Si O Si O O O O O Si O Si O Hf O Hf O O O O O O O O O Hf Hf Hf Hf O O O O O O O Hf Hf Hf O O O O O Hf Hf O O O O Hf O Hf O O O Hf O Hf Hf O Hf O O Hf O O O O Hf Hf Hf O Hf O O O O O Hf O Hf O O O Al O O O O Ag Al Al O Al O Al O Ag Al O O O", "tags": "110100111011100001001011010000100110001000000011011111000101111100111011111111111121212121222112112221222221222212122122121212212121112121111222111111111111111111", "positions_angstrom": [[8.018, 6.643, 12.388], [5.687, 7.52, 9.738], [6.332, 1.3, 5.441], [3.855, 0.5, 15.166], [5.314, 8.679, 8.648], [4.929, 1.329, 6.295], [4.638, 1.642, 12.208], [8.666, 4.628, 10.582], [9.402, 0.496, 12.231], [9.841, 3.925, 7.168], [4.53, 3.393, 14.234], [8.245, 3.085, 13.044], [1.119, 3.595, 11.688], [1.359, 10.039, 5.688], [8.41, 9.022, 7.635], [3.289, 8.158, 5.868], [5.456, 6.79, 6.664], [10.088, 5.425, 10.508], [3.045, 9.826, 7.881], [9.927, 9.384, 7.206], [4.474, 6.581, 10.267], [8.284, 3.799, 7.63], [2.489, 1.729, 10.527], [10.03, 9.809, 13.104], [10.483, 0.13, 6.333], [1.496, 3.291, 15.736], [7.74, 1.018, 6.215], [6.879, 6.454, 7.359], [4.402, 2.863, 6.375], [0.426, 1.409, 7.203], [10.489, 1.21, 11.267], [3.821, 6.833, 6.647], [3.861, 0.31, 5.604], [9.164, 5.862, 13.203], [6.826, 7.054, 13.391], [8.003, 7.577, 7.03], [0.567, 2.962, 7.594], [3.082, 6.84, 8.125], [1.005, 2.344, 10.659], [7.867, 2.301, 7.202], [8.279, 9.181, 9.227], [9.19, 0.723, 5.462], [6.716, 6.516, 8.978], [3.444, 5.372, 6.02], [4.472, 10.071, 8.654], [1.948, 3.514, 7.02], [8.606, 3.566, 14.546], [4.245, 10.417, 10.223], [2.856, 9.693, 6.25], [1.467, 6.093, 12.49], [6.674, 3.163, 12.714], [3.42, 5.791, 9.297], [6.378, 8.38, 10.918], [6.403, 6.854, 14.971], [8.104, 3.951, 9.222], [0.556, 2.949, 9.212], [3.469, 4.04, 6.97], [2.945, 3.9, 16.155], [7.447, 10.14, 6.997], [9.908, 7.676, 15.146], [5.438, 2.368, 13.416], [2.665, -0.002, 12.49], [1.038, 5.166, 11.256], [8.949, 3.448, 11.659], [3.98, 4.497, 8.475], [5.157, 0.792, 7.828], [2.115, 5.386, 10.072], [8.716, 1.508, 13.328], [3.52, 0.805, 11.378], [7.414, 4.981, 6.934], [7.88, 8.993, 10.77], [8.127, -0.05, 11.397], [8.367, 6.73, 19.143], [0.469, 4.475, 15.484], [8.383, 1.068, 19.262], [8.732, 7.902, 11.616], [10.22, 2.583, 19.648], [9.61, 0.345, 15.756], [6.29, 8.304, 15.648], [8.236, 8.02, 17.716], [6.587, 7.825, 19.692], [8.62, 2.397, 17.587], [3.157, 9.438, 23.351], [6.687, 2.564, 19.572], [3.155, 2.754, 21.826], [5.001, 6.411, 19.222], [6.654, 8.003, 21.831], [1.291, 0.976, 19.286], [4.905, 6.6, 21.345], [6.747, 5.38, 19.321], [10.156, 9.434, 23.356], [8.405, 9.122, 21.539], [3.154, 1.378, 23.298], [3.097, 10.398, 19.581], [6.52, 3.319, 16.179], [4.907, 0.089, 22.923], [7.975, 1.727, 15.585], [9.437, 5.785, 15.109], [3.156, 6.628, 23.301], [1.405, 9.121, 21.536], [1.408, 6.6, 21.344], [10.042, 0.03, 19.317], [1.405, 3.871, 21.533], [6.655, 2.755, 21.826], [8.406, 0.087, 22.924], [3.153, 4.186, 23.352], [8.404, 6.602, 21.345], [1.185, 4.606, 18.375], [4.904, 1.35, 21.342], [8.406, 5.338, 22.924], [1.408, 1.35, 21.34], [10.156, 2.754, 21.825], [8.935, 4.897, 18.1], [6.657, 4.183, 23.355], [1.349, 9.877, 15.03], [4.905, 5.338, 22.927], [8.407, 1.35, 21.341], [6.503, 8.944, 17.542], [1.406, 5.337, 22.924], [10.156, 6.625, 23.299], [3.224, 3.811, 18.193], [4.906, 3.872, 21.538], [1.794, 7.509, 17.575], [10.156, 8.004, 21.83], [3.133, 7.787, 19.737], [4.909, 9.124, 21.534], [10.156, 1.374, 23.294], [10.217, 7.31, 19.692], [3.157, 8.004, 21.829], [4.837, 0.974, 19.21], [1.406, 0.089, 22.922], [6.706, -0.019, 19.23], [3.075, 8.95, 18.036], [4.999, 4.76, 17.598], [6.655, 9.432, 23.36], [6.199, 1.393, 14.524], [10.156, 4.184, 23.353], [1.667, 0.002, 17.546], [7.025, 3.875, 18.032], [7.556, 5.968, 15.727], [1.509, 6.462, 19.186], [6.657, 1.372, 23.293], [8.406, 3.872, 21.536], [6.653, 6.623, 23.301], [4.964, 4.262, 15.715], [1.522, 1.913, 14.842], [4.693, 10.178, 17.559], [4.794, 7.713, 17.753], [5.051, 5.918, 15.021], [0.864, 8.145, 12.377], [10.182, 9.337, 14.804], [0.83, 0.717, 16.167], [4.599, 2.138, 17.57], [5.151, 0.9, 16.18], [6.895, 0.39, 16.654], [2.517, 0.381, 14.175], [3.043, 2.44, 19.644], [3.326, 5.926, 13.594], [10.198, 3.591, 18.158], [0.849, 2.439, 17.125], [7.54, 5.6, 11.238], [3.317, 5.291, 19.496]]}, "run_times": ["melt and quench of 2 cells with the learned potential PET-MAD, 64 runs (162 atoms): 2,179 to 6,500 s each on 4 vCPUs (AMD EPYC, Intel Xeon).", "r²SCAN relaxation, 127 runs (162 atoms): 92 to 948 s each on 16 vCPUs (AMD EPYC, Intel Xeon).", "HSE06 single point, 4 runs (162 atoms): 328 to 1,134 s each on 16 vCPUs (AMD EPYC, Intel Xeon)."]}